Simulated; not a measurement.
{"formula": "Gd2Sn2O7", "space_group": "Fd-3m", "property": "surface energy and band edges", "of": {"face": "(3 3 1)", "terminations": ["O, with O at 0.09 Å, 2 Gd (out of Gd3SnO4) at 0.40 Å and O at 0.70 Å beneath it as cut", "GdSnO4 (out of Gd3SnO4), with 2 O at 0.62 Å beneath it as cut"]}, "method": {"name": "r²SCAN on a slab", "program": "dft"}, "notes": ["The cut isn't flat, but goes round some atoms.", "The cut breaks 10.0 Gd–O (2.27 to 2.53 Å) and 7.5 Sn–O (2.06 Å) bonds per nm², for the two new faces together.", "The slab's two sides differ, so its energy and stress are their means, and any pair of numbers is in the order of the terminations.", "The slab is bare and stoichiometric. A learned potential (PET-OMat, with Tb for Gd) chose its cut.", "The values leave out spin–orbit coupling.", "The remaining notes are on the crystal's structure and ground state.", "The gap in r²SCAN is typically 20 to 30% too narrow, by our tests.", "r²SCAN can choose the wrong magnetic order, or give one to a crystal that really has none."], "caution": "Some of these results are doubtful; see the notes after them.", "structure": {"origin_choice": 2, "cell": {"a": 10.478}, "sites": [["Gd", "16c", 0, 0, 0], ["Sn", "16d", 0.5, 0.5, 0.5], ["O", "8a", 0.125, 0.125, 0.125], ["O", "48f", 0.4144, 0.125, 0.125]], "relaxed_in": "r²SCAN", "starting_structure": "a calculated one from the Materials Project", "slab": {"atoms": 176, "thickness_A": 19.2, "surface_cell": {"a": 7.41, "b": 16.57, "gamma": 77.1}}}, "values": {"mean_surface_energy_J_per_m2": null, "ionisation_energy_eV": null, "electron_affinity_eV": null}, "ground_state": {"method": "r²SCAN", "program": "dft", "energy_above_hull_meV_per_atom": 0, "magnetic_order": "antiferromagnetic"}, "notes_on_the_results": {"notes": ["As cut, the slab has an electric field inside, from a polar cut or from charge that passes between its sides, and it wasn't relaxed. Another termination of this face needn't have one. Such a field tilts a slab's levels, and makes its energy depend on its thickness. So its figures are unreliable, and none is given as a value."], "on_the_method": {"known_error": "None applies, since it gives no value."}}, "run_times": {"this_property": ["The learned potential PET-OMat, first guess at the structure, which DFT may not use (22 atoms): 7 s on 4 vCPUs (Intel Xeon).", "The learned potential PET-OMat, screening and relaxations of candidate slabs, 4 runs: from 2.3 min (at most 96 atoms, 1 face) to 5.4 min (at most 200 atoms, 4 faces) on 16 vCPUs (AMD EPYC), summing to 15 min.", "r²SCAN single point, 7 runs (spin-polarised, cell with vacuum): from 19 min (66 atoms, 48 k-points) to 6.0 h (176 atoms, 32 k-points) on 32 vCPUs, summing to 12 h.", "r²SCAN single point, 13 runs (spin-polarised): from 42 s (22 atoms, 90 k-points) to 33 min (22 atoms, 864 k-points) on 16 vCPUs, summing to 2.6 h.", "r²SCAN single point, 2 runs (22 atoms, spin-polarised): 40 s (36 k-points) and 75 s (42 k-points) on 4 vCPUs (AMD EPYC).", "r²SCAN single point, out of memory (176 atoms, 32 k-points, spin-polarised, cell with vacuum): 15 s on 16 vCPUs (AMD EPYC).", "r²SCAN relaxation in a fixed cell, 4 runs (spin-polarised, cell with vacuum): from 25 min (66 atoms, 20 k-points, 4 steps) to 9.5 h (132 atoms, 6 k-points, 15 steps) on 16 vCPUs (AMD EPYC), summing to 11 h.", "r²SCAN relaxation in a fixed cell (110 atoms, 20 k-points, spin-polarised, cell with vacuum, 11 steps): 2.3 h on 32 vCPUs (AMD EPYC).", "r²SCAN relaxation in a fixed cell, with its SCF unconverged (132 atoms, 6 k-points, spin-polarised, cell with vacuum): 2.8 h on 16 vCPUs (AMD EPYC).", "r²SCAN relaxation in a fixed cell, out of memory (132 atoms, 6 k-points, spin-polarised, cell with vacuum): 8 s on 32 vCPUs (AMD EPYC).", "r²SCAN single point with band energies (132 atoms, 12 k-points, bands at 17 k-points, spin-polarised, cell with vacuum): 59 min on 32 vCPUs (AMD EPYC).", "r²SCAN single point with band energies, 2 runs (22 atoms, bands at 1 k-point, spin-polarised): 21 s (16 k-points) and 38 s (3×3×3 k-mesh) on 4 vCPUs (AMD EPYC).", "HSE06 single point with band energies (22 atoms, 16 k-points, bands at 1 k-point, spin-polarised): 98 s on 16 vCPUs (AMD EPYC).", "HSE06 single point, out of memory (88 atoms, 6 k-points, spin-polarised, cell with vacuum): 35 s on 32 vCPUs (AMD EPYC).", "HSE06 single point (66 atoms, 6 k-points, spin-polarised, cell with vacuum): 87 min on 32 vCPUs (AMD EPYC).", "Together these used 813 vCPU-hours.", "These runs were for 5 cuts of its faces together."]}}